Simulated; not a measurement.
{"formula": "Cs2NaBAs2", "space_group": "C2/m", "property": "band gap", "method": {"name": "HSE06, without phonons or spin–orbit coupling, but for the values that name the coupling", "program": "dft", "known_error": "In our tests on 150 semiconductors to which it gave 1 to 4 eV, HSE06 missed the measured gap by 0.3 eV on average, and was up to about 1 eV too narrow in ionic ones."}, "notes": ["Coordinates of k are in the reciprocal axes of the conventional cell."], "values": {"band_gap_eV": 2.2, "gap_type": "indirect", "valence_top_at": "zone-boundary point k = (1, 0, 0)", "conduction_bottom_at": "zone-boundary point k = (0.5, 0.5, −0.5)", "least_direct_gap_eV": 2.45, "least_direct_gap_at": "zone-boundary point k = (0.5, 0.5, −0.5)", "band_gap_with_spin_orbit_eV": 2.17}, "structure": {"cell": {"a": 12.957, "b": 5.433, "c": 12.958, "beta": 118.45}, "sites": [["Cs", "4i", 0.0887, 0, 0.4034], ["Cs", "4i", 0.3347, 0, 0.8232], ["Na", "4i", 0.3378, 0, 0.1245], ["B", "2a", 0, 0, 0], ["B", "2d", 0, 0.5, 0.5], ["As", "4i", 0.0903, 0, 0.9224], ["As", "4i", 0.357, 0, 0.3618]], "relaxed_in": "r²SCAN+rVV10", "starting_structure": "a calculated one from the Alexandria database"}, "ground_state": {"method": "r²SCAN+rVV10", "program": "dft", "energy_above_hull_meV_per_atom": 17, "band_gap_eV": 1.87, "magnetic_order": "none"}, "notes_on_the_results": {"notes": ["The gap with spin–orbit coupling is HSE06's, less the 0.03 eV that the coupling takes from the gap in r²SCAN on this structure."]}, "run_times": {"this_property": ["HSE06 single point with band energies (12 atoms, 25 k-points, bands at 5 k-points): 22 s on 16 vCPUs (Intel Xeon).", "r²SCAN single point (12 atoms, 25 k-points): 18 s on 4 vCPUs (Intel Xeon).", "r²SCAN single point (12 atoms, 120 k-points): 13 s on 16 vCPUs (Intel Xeon).", "r²SCAN single point with band energies (12 atoms, 25 k-points, bands at 62 k-points): 10 s on 16 vCPUs (Intel Xeon).", "r²SCAN single point with band energies (12 atoms, 25 k-points, bands at 18 k-points): 23 s on 4 vCPUs (Intel Xeon).", "r²SCAN+SOC single point with band energies (12 atoms, 25 k-points, with a search for the band edges over many further k-points): 24 s on 16 vCPUs (Intel Xeon).", "Together these used 21 vCPU-minutes.", "Of these, the runs added for a study of the band edges with spin–orbit coupling (methods run: r²SCAN, r²SCAN+SOC) used 15 vCPU-minutes.", "A calculation may also rest on runs that weren't added for it."]}}